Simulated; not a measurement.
{"formula": "NiPd6Pt2", "space_group": "C2/m", "property": "magnetocrystalline anisotropy and orbital moments", "method": {"name": "r²SCAN with spin–orbit coupling, in the projected form, by second variation, summed by tetrahedra", "program": "dft", "known_error": "On 20 ferromagnetic metals in our tests, given their measured structures and orders, it had the measured easy direction for 16 and the anisotropy constant within a factor of two for 10, but another order can reverse its sign. r²SCAN has no unique form for spins that can tilt. On 60 random magnets with small cells, in the DFT code but with smearing, older PAW data and coarser k-meshes, the spin–orbit part in its multicollinear form, which we trust less, differed from the projected form's by a median of 21%, and had the other sign for 6. In the projected form, second variation came within 10% of self-consistent runs for 56 of the 58 of those that had both."}, "notes": ["The anisotropy field is 2K/M, the magnetic hardness is √(K/μ₀M²), and the bound on the energy product is for a coercivity as large as that field.", "With so heavy an element, second variation can be a third off a self-consistent result.", "The anisotropy is for 0 K, and includes the dipolar energy. We haven't tested the orbital moments against measurements.", "An element's sites are numbered as they come in the structure.", "The remaining notes are on the crystal's structure and ground state.", "r²SCAN can give a metal moments that are too large, or that the real one lacks, and can choose the wrong order."], "values": {"anisotropy_constant_MJ_per_m3": 2.21, "anisotropy_energy_meV_per_magnetic_atom": 1.8, "easy_axis": "[−0.95 0 1]", "hard_axis": "[0.95 0 1]", "direction_is_clear_of_the_k_point_error": true, "anisotropy_field_T": 18, "magnetic_hardness_parameter": 5.53, "bound_on_the_energy_product_kJ_per_m3": 18, "spin_magnetisation_T": 0.3, "orbital_moments_μB": {"spins along [−0.95 0 1]": {"Ni": 0.073, "Pd1": 0.003, "Pd2": 0.032, "Pd3": 0.021, "Pt": 0.114}, "spins along b": {"Ni": 0.085, "Pd1": 0.015, "Pd2": 0.027, "Pd3": 0.018, "Pt": 0.102}}}, "structure": {"cell": {"a": 8.639, "b": 3.898, "c": 8.242, "beta": 108.14}, "sites": [["Ni", "2a", 0, 0, 0], ["Pd", "4i", 0.0039, 0, 0.6725], ["Pd", "4i", 0.3273, 0, 0.1072], ["Pd", "4i", 0.3413, 0, 0.7858], ["Pt", "4i", 0.333, 0, 0.4459]], "relaxed_in": "r²SCAN", "starting_structure": "a calculated one from the Alexandria database"}, "ground_state": {"method": "r²SCAN", "program": "dft", "energy_above_hull_meV_per_atom": 40, "magnetic_order": "ferromagnetic"}, "notes_on_the_results": {"notes": ["Spin–orbit coupling is added to the collinear state by second variation. In r²SCAN the spin moments within atomic spheres are Ni 1.27, Pd1 0.27, Pd2 0.33, Pd3 0.26, Pt 0.30 μB. The magnetic atoms are taken to be those of Ni.", "The easiest direction is [−0.95 0 1]. Spins along b cost 1.82 meV per magnetic atom more, and along [0.95 0 1], the hardest, 2.49. The barrier between the first two is K = 2.21 MJ/m³, to within about 0.43 from the k-points and how they are summed.", "In meV per magnetic atom, the energy along b less that along [−0.95 0 1] is made of +1.11 from spin–orbit coupling in second variation with smearing, +0.71 from removing the smearing and +0.00 from the dipolar fields between the atoms (without a sample's shape). Half the change in each element's spin–orbit energy is Ni −0.13, Pd −0.52, Pt +1.71. That splits what two elements cause together equally between them, and would add up to the first part if second order were exact. The shares leave out what removing the smearing adds, so they are at best a rough guide to which element causes the anisotropy.", "Orbital moments are means over a site's atoms, projected on orthogonalised (Löwdin) atomic orbitals, in second variation, and positive where parallel to the atom's spin.", "The dipolar part is summed over the spin density of the run without spin–orbit coupling. It leaves out each atom's field on itself, taking an atom to be all the points that lie nearest to it.", "In its projected form, r²SCAN sees the spin density only along the direction that is being tested, so a tilt of the spins away from that direction has no exchange field.", "The finest k-mesh has 8,100 points. The directions' energies are summed on it by tetrahedra, which have no smearing but converge more slowly with the k-mesh. The density, the spin and orbital moments and the elements' shares have a Gaussian smearing of 0.1 eV. The PAW data and the cutoff, of 627 eV, are the defaults of the DFT code."]}, "run_times": {"this_property": ["r²SCAN single point (9 atoms, 300 k-points, spin-polarised): 74 s on 8 vCPUs (Intel Xeon).", "NumPy and SciPy, dipolar sum over the spin density: 6 s on 8 vCPUs (Intel Xeon).", "r²SCAN single point with force-theorem magnetic anisotropy, continued from the converged state, 3 runs (9 atoms, 300 k-points, spin-polarised): from 2.6 min to 25 min (8,100-point k-mesh for the non-self-consistent bands) on 8 vCPUs (Intel Xeon), summing to 36 min.", "Together these used 5.0 vCPU-hours."]}}